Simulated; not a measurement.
{"formula": "NbVRu", "space_group": "P4/nmm", "property": "Mössbauer parameters", "of": {"nucleus": "99Ru"}, "method": {"name": "r²SCAN", "program": "dft", "known_error": "In our tests its isomer shifts missed 11 measured ones by 0.06 mm/s on average, of a range of 1.9."}, "notes": ["The parameters are for atoms at rest. Velocities are for the γ ray of 89.4 keV. The coupling is eQVzz, for the excited level's tabulated quadrupole moment Q of +231 mb (Stone, IAEA, INDC(NDS)-0833, 2021).", "The isomer shift is against Ru metal, from the density at the nucleus by a straight line that is fitted to the measured shifts of 11 sites. Four of those are complex ions, which we calculated in salts of our own choice. We haven't compared this nucleus's calculated couplings with measured ones."], "values": {"sites": {"Ru": {"isomer_shift_mm_per_s": 0.13, "quadrupole_coupling_mm_per_s": 0.01, "Vzz_1e21_V_per_m2": 0.101, "asymmetry": 0, "Vzz_axis": "along c"}}}, "structure": {"origin_choice": 2, "cell": {"a": 2.914, "c": 10.627}, "sites": [["Nb", "2c", 0.25, 0.25, 0.1084], ["V", "2c", 0.25, 0.25, 0.4256], ["Ru", "2c", 0.25, 0.25, 0.7071]], "relaxed_in": "r²SCAN", "starting_structure": "a calculated one from the Alexandria database"}, "ground_state": {"method": "r²SCAN", "program": "dft", "energy_above_hull_meV_per_atom": 70, "magnetic_order": "none"}, "notes_on_the_results": {"notes": ["By Löwdin's projections, Ru's d orbitals hold 7.31 electrons, and dxy + dx²−y² − (dxz + dyz)/2 − dz² is +0.03, with z along the axis of Vzz. These counts move charge from anions to cations, so they compare only between sites with like neighbours, and to about 0.03 electron. A positive imbalance makes Vzz more positive, but uneven p orbitals, which aren't counted, often outweigh it."]}, "run_times": {"this_property": ["r²SCAN single point with electric field gradients (6 atoms, 4,410 k-points): 11 s on 16 vCPUs (AMD EPYC).", "r²SCAN single point with electric field gradients (6 atoms, 1,936 k-points): 20 s on 4 vCPUs (AMD EPYC).", "r²SCAN single point (6 atoms, 972 k-points): 18 s on 4 vCPUs (AMD EPYC).", "Together these used 5.5 vCPU-minutes."]}}